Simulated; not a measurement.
{"formula": "Ba2HfSe4", "space_group": "I4/mmm", "property": "lattice thermal conductivity", "of": {"temperature_K": 300}, "method": {"name": "harmonic phonons by finite displacements in r²SCAN+rVV10", "program": "Our DFT code for the forces and phonopy 4.13 for the interpolation, with our own scripts for the force constants and sums", "known_error": "In our tests of r²SCAN, 11 of 136 crystals with a measured structure had an imaginary mode, and in 7 crystals whose lowest mode was at 20i to 73i cm⁻¹, VASP's lay within 9 cm⁻¹ of it."}, "notes": ["Wavevectors q are in the reciprocal axes of the conventional cell.", "The values leave out spin–orbit coupling."], "caution": "The crystal's structure or ground state is in some doubt; see the notes after the results.", "values": {"conductivity_W_per_m_K": null}, "structure": {"cell": {"a": 5.135, "c": 16.347}, "sites": [["Ba", "4e", 0, 0, 0.3585], ["Hf", "2a", 0, 0, 0], ["Se", "4c", 0, 0.5, 0], ["Se", "4e", 0, 0, 0.1643]], "relaxed_in": "r²SCAN+rVV10", "starting_structure": "a calculated one from the Alexandria database"}, "ground_state": {"method": "r²SCAN+rVV10", "program": "our DFT code", "energy_above_hull_meV_per_atom": 40, "magnetic_order": "none"}, "notes_on_the_results": {"notes": ["No conductivity was calculated, since the Boltzmann equation needs every phonon to be real.", "There are imaginary modes at 1 of the 4 wavevectors that were calculated. The lowest calculated mode is 25i cm⁻¹ at q = (1/2, 1/2, 0). It has 79% of its kinetic energy on Se and 21% on Ba. Se moves furthest. So the crystal would distort at 0 K, unless zero-point motion prevents it. Heat can make such a structure stable, which harmonic phonons can't show.", "The remaining notes are on the crystal's structure and ground state.", "At its size, the gap in r²SCAN+rVV10 is typically 20 to 40% too narrow, by our tests, and can be under half the real one."]}, "run_times": {"this_property": ["Our DFT code, r²SCAN+rVV10 single point (7 atoms, 256 k-points): 16 s on 4 vCPUs (AMD EPYC).", "Our DFT code, r²SCAN+rVV10 single point, 24 runs: from 13 s (7 atoms, 256 k-points) to 34 s (14 atoms, 128 k-points) on 16 vCPUs (AMD EPYC), summing to 10 min.", "Our DFT code, r²SCAN DFPT permittivity and Born charges with their ground state (7 atoms, 100 k-points, 600-point k-mesh for the density and further k-points of its own for the field's response): 49 s on 16 vCPUs (AMD EPYC).", "phonopy, phonon spectrum and thermal properties from given force constants (7 atoms): 2 s on 4 vCPUs (AMD EPYC).", "phonopy, phonon density of states from given force constants (7 atoms): 1 s on 4 vCPUs (AMD EPYC).", "Together these used 2.9 vCPU-hours."]}}